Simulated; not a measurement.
{"formula": "Rh5Al", "space_group": "Cmmm", "property": "plasma frequency and Fermi velocity", "method": {"name": "r²SCAN", "program": "The DFT code and BoltzTraP2 26.3.1", "known_error": "In our tests on 28 metals, its plasma frequencies missed the measured ones by 13% in the median and were mostly too high, most of all in the magnets Fe and FeSn, at 1.7 and 2.6 times the measured."}, "notes": ["BoltzTraP2 interpolated the bands from 2621 irreducible k-points. The sums over the Fermi surface are at 300 K, without spin–orbit coupling. The plasma frequency is Drude's, unscreened. All electrons are taken to have one mean free path λ, which isn't calculated. Correlations that make electrons heavier are left out."], "values": {"plasma_frequency_eV": 4.74, "rms_fermi_velocity_1e5_m_per_s": 3.38, "resistivity_times_mean_free_path_1e-16_ohm_m2": 8.1, "lowest_plasma_frequency_eV": 3.31, "highest_plasma_frequency_eV": 5.34, "resistivity_times_mean_free_path_along_best_axis_1e-16_ohm_m2": 6.4, "resistivity_times_mean_free_path_along_worst_axis_1e-16_ohm_m2": 15.2}, "structure": {"cell": {"a": 3.789, "b": 11.438, "c": 3.792}, "sites": [["Rh", "2a", 0, 0, 0], ["Rh", "4i", 0, 0.3341, 0], ["Rh", "4j", 0, 0.167, 0.5], ["Al", "2c", 0.5, 0, 0.5]], "relaxed_in": "r²SCAN", "starting_structure": "a calculated one from the Alexandria database"}, "ground_state": {"method": "r²SCAN", "program": "dft", "energy_above_hull_meV_per_atom": 67, "magnetic_order": "none"}, "notes_on_the_results": {"notes": ["The plasma frequency is 5.34 eV along a, 5.30 along c and 3.31 along b, with a root mean square of 4.74. On their own k-mesh, these sums have 1.03 states per eV and atom at the Fermi level.", "The resistivity times λ is 6.40 × 10⁻¹⁶ Ω m² along c, 6.73 along a and 15.2 along b, with a harmonic mean of 8.10."]}, "run_times": {"this_property": ["r²SCAN single point with band energies, 5 runs (6 atoms, 576 k-points): from 15 s to 32 s (both of those: bands at 320 k-points) on 4 vCPUs (Intel Xeon), summing to 2.1 min.", "r²SCAN single point with band energies, 3 runs (6 atoms, 576 k-points): from 7 s (bands at 1,017 k-points) to 9 s (bands at 1,311 k-points) on 16 vCPUs (AMD EPYC), summing to 24 s.", "BoltzTraP2, band interpolation and Boltzmann transport, 4 runs (6 atoms, 9 bands): from 6 s (156 irreducible k-points) to 50 s (2,621 irreducible k-points) on 4 vCPUs (AMD EPYC), summing to 76 s.", "Together these used 20 vCPU-minutes."]}}